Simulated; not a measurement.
{"formula": "SrHfO3", "space_group": "R-3c", "property": "Seebeck coefficient against doping and temperature", "of": {"carriers": "electrons"}, "method": {"name": "Boltzmann equation at a constant relaxation time, on HSE06's bands with spin–orbit coupling, as our own script fitted them to its levels and r²SCAN's", "program": "The DFT code and BoltzTraP2 26.3.1", "known_error": "In our only tests with gaps over 1 eV in r²SCAN, on three oxides and TiCoSb, whose gaps reach 2.2 eV, it fell short of all 14 measured coefficients, typically by a third."}, "notes": ["BoltzTraP2 interpolated the bands from 179 k-points that symmetry leaves distinct, and misses further points near the edges by about 2 meV.", "Each mass is that of one parabolic band with as many electrons and the same conductivity or Seebeck coefficient.", "The values without an axis are for grains of all orientations side by side.", "While one sign of carrier conducts, the coefficient depends on how the relaxation time changes with energy, and not on its length. The second set of values has scattering in proportion to the density of states, which in doped crystals missed measurements by more, nearly always falling short, and sometimes had the wrong sign.", "Doping only moves the Fermi level in the static crystal's bands, which is crude at 10²¹ per cm³. Phonon drag and polarons are left out, and whether the crystal can be so doped or so heated isn't calculated.", "The remaining notes are on the crystal's structure and ground state.", "The gap in r²SCAN is typically 20 to 30% too narrow, by our tests."], "values": {"net_doping_per_cm3": [1e+18, 1e+19, 1e+20, 1e+21], "seebeck_coefficient_microvolt_per_K": {"300 K": [-452, -262, -124, -48], "600 K": [-586, -391, -215, -91], "900 K": [-666, -468, -280, -129]}, "seebeck_coefficient_with_scattering_by_density_of_states_microvolt_per_K": {"300 K": [-372, -184, -56, -20], "600 K": [-486, -291, -127, -42], "900 K": [-561, -364, -184, -66]}, "seebeck_coefficient_by_axis_microvolt_per_K": {"a": {"300 K": [-451, -261, -122, -48], "600 K": [-585, -389, -213, -92], "900 K": [-664, -467, -279, -130]}, "c": {"300 K": [-454, -264, -126, -48], "600 K": [-590, -394, -218, -91], "900 K": [-668, -471, -282, -128]}}, "conductivity_over_relaxation_time_1e18_per_ohm_m_s": {"300 K": [0.042, 0.41, 3.9, 38], "600 K": [0.039, 0.39, 3.8, 37], "900 K": [0.038, 0.38, 3.8, 37]}, "conductivity_over_relaxation_time_by_axis_1e18_per_ohm_m_s": {"a": {"300 K": [0.042, 0.41, 3.8, 36], "600 K": [0.039, 0.39, 3.8, 36], "900 K": [0.037, 0.37, 3.7, 36]}, "c": {"300 K": [0.042, 0.42, 4.0, 40], "600 K": [0.04, 0.4, 4.0, 40], "900 K": [0.04, 0.4, 4.0, 39]}}, "fermi_level_above_the_conduction_band_bottom_eV": {"300 K": [-0.07, 0.0, 0.1, 0.32], "600 K": [-0.2, -0.08, 0.06, 0.31], "900 K": [-0.37, -0.19, 0.01, 0.29]}, "conductivity_mass_in_electron_masses": {"300 K": [0.67, 0.68, 0.73, 0.75], "600 K": [0.72, 0.72, 0.73, 0.75], "900 K": [0.74, 0.74, 0.74, 0.76]}, "seebeck_mass_in_electron_masses": {"300 K": [0.72, 0.75, 1.0, 1.6], "600 K": [1.0, 1.0, 1.2, 1.6], "900 K": [1.3, 1.3, 1.3, 1.7]}, "highest_power_factor_over_relaxation_time_1e10_W_per_m_K2_s": {"300 K": 8.5, "600 K": 31, "900 K": 62}, "doping_at_that_power_factor_per_cm3": {"300 K": 1e+21, "600 K": 1e+21, "900 K": 1e+21}, "seebeck_coefficient_at_that_power_factor_microvolt_per_K": {"300 K": -48, "600 K": -91, "900 K": -129}, "with_a_coefficient_of_at_least_100_microvolt_per_K": {"highest_power_factor_over_relaxation_time_1e10_W_per_m_K2_s": {"300 K": 6.8, "600 K": 30}, "doping_at_that_power_factor_per_cm3": {"300 K": 2e+20, "600 K": 8e+20}, "seebeck_coefficient_at_that_power_factor_microvolt_per_K": {"300 K": -100, "600 K": -101}}, "gap_of_these_bands_eV": 5.69}, "structure": {"cell": {"a": 5.8, "c": 14.106}, "sites": [["Sr", "6a", 0, 0, 0.25], ["Hf", "6b", 0, 0, 0], ["O", "18e", 0.4371, 0, 0.25]], "relaxed_in": "r²SCAN", "starting_structure": "a calculated one from the Open Quantum Materials Database"}, "ground_state": {"method": "r²SCAN", "program": "dft", "energy_above_hull_meV_per_atom": 0, "magnetic_order": "none"}, "notes_on_the_results": {"notes": ["The bands are r²SCAN's, corrected by a fit to HSE06's own levels at 40 k-points. Near the edges the fit misses a point that is left out of it by about 5 meV, on average.", "The bands have a gap of 5.69 eV, against a gap of 4.62 eV in r²SCAN with spin–orbit coupling.", "Within 0.3 eV of their bottom, the conduction bands have minima at Γ (one valley), at Γ (one valley, 0.08 eV higher) and at Γ (one valley, 0.28 eV higher).", "The highest power factor is sought among the dopings of 10¹⁷ to 10²¹ per cm³ that give the coefficient the carriers' own sign, and leave the Fermi level within 0.5 eV of the gap. At 300, 600 and 900 K it is still rising at one of those limits. At 300 and 600 K its coefficient is under 100 μV/K in size, so the carriers' own conduction of heat would leave a poor thermoelectric."]}, "run_times": {"this_property": ["r²SCAN+SOC single point with band energies, 4 runs (10 atoms, 4×4×4 k-mesh): from 9 s (bands at 19 k-points) to 20 s (bands at 124 k-points) on 16 vCPUs (AMD EPYC), summing to 50 s.", "r²SCAN+SOC single point with band energies, 2 runs (10 atoms, 4×4×4 k-mesh): 12 s (bands at 6 k-points) and 13 s (bands at 3 k-points) on 4 vCPUs (AMD EPYC).", "Gaussian-process model of a hybrid's correction to the bands, 3 runs: 1 to 2 s each on 4 vCPUs (Intel Xeon), summing to 4 s.", "HSE06+SOC single point with band energies, 2 runs (10 atoms, 3×3×3 k-mesh, light settings): 83 s (bands at 19 k-points) and 83 s (bands at 15 k-points) on 16 vCPUs (AMD EPYC).", "BoltzTraP2, band interpolation and Boltzmann transport (10 atoms, 12 bands, 179 irreducible k-points): 7 s on 4 vCPUs (Intel Xeon).", "BoltzTraP2, band interpolation and search for valleys (10 atoms, 12 bands, 179 irreducible k-points): 4 s on 4 vCPUs (Intel Xeon).", "Together these used 60 vCPU-minutes."]}}